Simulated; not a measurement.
{"formula": "C11H16ClNO3", "space_group": "P-1", "property": "relaxed structure and formation energy", "method": {"name": "r²SCAN+rVV10", "program": "dft", "known_error": "On molecular and organic crystals with hydrogen in our tests, none with a Hubbard U, it put 14 formation energies 0.1 eV per atom below their measured enthalpies, and made volumes 5% too small, on average. Its competing phases and elements may have used any of our builds. Put on one zero, their energies agreed within 0.13 meV per atom in nine of ten, but about one magnetic run in fifty ended in another state."}, "notes": ["The hull is built from a list of measured and predicted phases of these elements, in the same method. Most of those were relaxed by a learned potential and then loosely by DFT, which in a few left the potential's cell as it was.", "The formation energy leaves out zero-point energy, which matters with so much hydrogen, and in our tests those of compounds rich in N–H bonds lay 0.06 to 0.19 eV per atom below their measured enthalpies.", "The cohesive energy is relative to free atoms, and not to free molecules.", "An organic compound can lie far above the hull and still keep, since its bonds change only over high barriers.", "The groups are judged by their atoms' distances, and leave out bonds to metals.", "A label such as C1 counts that element's sites, in the structure's order.", "The formation energy is relative to graphite, H₂ molecules, O₂ molecules, N₂ molecules and Cl₂ molecules.", "Our list of phases has no other structure of this formula, so none was compared.", "In a crystal of molecules, the gap in r²SCAN+rVV10 was typically 35 to 45% narrower than by G₀W₀ in our tests."], "values": {"formation_energy_eV_per_atom": -0.374, "energy_above_hull_meV_per_atom": 119, "cohesive_energy_eV_per_atom": 4.65, "band_gap_eV": 2.26, "gap_is_direct": false, "least_direct_gap_eV": 2.3, "density_g_per_cm3": 1.44, "volume_Å3_per_atom": 8.88, "magnetic_order": "none", "covalent_groups_of_non_metals_per_formula_unit": {"C11H12NO": 1, "H2O": 2}, "dimensions_of_bonding": 0, "is_polar": false, "nearest_neighbours_Å": {"H–O": 0.98, "H–N": 1.04, "C–H": 1.08, "C–N": 1.33, "C–O": 1.35, "C–C": 1.38, "H–Cl": 2.09}, "neighbours": {"C1 and C4": "3 H at 1.09 to 1.10 Å and 1 C at 1.49 to 1.50 Å", "C2, C7 and C10": "1 H at 1.08 to 1.09 Å and 2 C at 1.38 to 1.41 Å (C–C–C 119 to 124°)", "C3, C5 and C6": "3 C at 1.38 to 1.50 Å", "C8": "1 O at 1.35 Å and 2 C at 1.39 and 1.41 Å", "C9": "1 N at 1.36 Å and 2 C at 1.41 and 1.42 Å", "C11": "1 H at 1.08 Å, 1 N at 1.33 Å and 1 C at 1.39 Å (N–C–C 120°)", "H1, H2, H4, H5, H6, H7, H9, H10, H11 and H14": "1 C at 1.08 to 1.10 Å", "H3, H8 and H15": "1 O at 0.98 Å, facing 1 Cl at 2.09 to 2.12 Å (O–H···Cl 166 to 179°)", "H12 and H16": "1 O at 1.00 Å, facing 1 O at 1.63 to 1.64 Å (O–H···O 166 to 176°)", "H13": "1 N at 1.04 Å, facing 1 O at 1.74 Å (N–H···O 156°)", "O1 and O3": "2 H at 0.98 to 1.00 Å (103 to 105° apart)", "O2": "1 H at 1.00 Å and 1 C at 1.35 Å", "N": "1 H at 1.04 Å and 2 C at 1.33 and 1.36 Å (C–N–C 123°)", "Cl": "3 H (1 at 2.09, 1 at 2.10 and 1 at 2.12 Å)"}, "lowest_mixture_of_other_formulas": [{"formula": "C", "share_of_atoms": 0.297}, {"formula": "H2O", "space_group": "R-3", "share_of_atoms": 0.281, "formation_energy_eV_per_atom": -1.067, "structure_is_from": "the Materials Project"}, {"formula": "CH4", "space_group": "I-43m", "share_of_atoms": 0.234, "formation_energy_eV_per_atom": -0.258, "structure_is_from": "the Materials Project"}, {"formula": "NH4Cl", "space_group": "P-43m", "share_of_atoms": 0.188, "formation_energy_eV_per_atom": -0.706, "structure_is_from": "the Materials Project"}], "energy_above_that_mixture_meV_per_atom": 119}, "structure": {"cell": {"a": 6.645, "b": 9.149, "c": 10.164, "alpha": 103.77, "beta": 95.57, "gamma": 105.87}, "sites": [["C", "2i", 0.1219, 0.1618, 0.4073], ["C", "2i", 0.1764, 0.3846, 0.2973], ["C", "2i", 0.1813, 0.3342, 0.4146], ["C", "2i", 0.2111, 0.5866, 0.1638], ["C", "2i", 0.2277, 0.545, 0.2971], ["C", "2i", 0.2425, 0.4519, 0.5432], ["C", "2i", 0.2544, 0.4181, 0.6712], ["C", "2i", 0.2899, 0.661, 0.4219], ["C", "2i", 0.2961, 0.6136, 0.5442], ["C", "2i", 0.3165, 0.5375, 0.7926], ["C", "2i", 0.3665, 0.6935, 0.7876], ["H", "2i", 0.0128, 0.8726, 0.5405], ["H", "2i", 0.0771, 0.0896, 0.3005], ["H", "2i", 0.0845, 0.8795, 0.0488], ["H", "2i", 0.1232, 0.6721, 0.1657], ["H", "2i", 0.1297, 0.2969, 0.1977], ["H", "2i", 0.1305, 0.4806, 0.0801], ["H", "2i", 0.2137, 0.2964, 0.6756], ["H", "2i", 0.233, 1.0146, 0.0022], ["H", "2i", 0.253, 0.1312, 0.4562], ["H", "2i", 0.3276, 0.5111, 0.8907], ["H", "2i", 0.368, 0.6392, 0.1409], ["H", "2i", 0.3887, 0.8535, 0.3581], ["H", "2i", 0.3963, 0.8456, 0.6697], ["H", "2i", 0.4126, 0.7928, 0.8786], ["H", "2i", 0.3965, 0.0941, 0.7873], ["H", "2i", 0.3935, 0.9417, 0.174], ["O", "2i", 0.2314, 0.9223, 0.0357], ["O", "2i", 0.3403, 0.8178, 0.4386], ["O", "2i", 0.4992, 0.9514, 0.255], ["N", "2i", 0.355, 0.7266, 0.6673], ["Cl", "2i", 0.2286, 0.2064, 0.9197]], "relaxed_in": "r²SCAN+rVV10", "before_relaxation": {"source": "a measured one from the Crystallography Open Database", "space_group": "P-1", "cell": {"a": 6.799, "b": 9.222, "c": 10.212, "alpha": 103.82, "beta": 95.63, "gamma": 105.52}, "sites": [["C", "2i", 0.1181, 0.1637, 0.4111], ["C", "2i", 0.1741, 0.3837, 0.2999], ["C", "2i", 0.1788, 0.3352, 0.417], ["C", "2i", 0.212, 0.5837, 0.1652], ["C", "2i", 0.2273, 0.5433, 0.299], ["C", "2i", 0.2417, 0.4527, 0.5451], ["C", "2i", 0.2539, 0.42, 0.6734], ["C", "2i", 0.2904, 0.6579, 0.4225], ["C", "2i", 0.2963, 0.612, 0.5449], ["C", "2i", 0.3175, 0.539, 0.7935], ["C", "2i", 0.3693, 0.6938, 0.7877], ["H", "2i", 0.0012, 0.8613, 0.5427], ["H", "2i", 0.0812, 0.1006, 0.3153], ["H", "2i", 0.115, 0.89, 0.0495], ["H", "2i", 0.1307, 0.6572, 0.168], ["H", "2i", 0.1328, 0.3058, 0.2143], ["H", "2i", 0.1439, 0.4882, 0.0908], ["H", "2i", 0.2176, 0.3142, 0.6769], ["H", "2i", 0.228, 0.997, 0.001], ["H", "2i", 0.2348, 0.1405, 0.4569], ["H", "2i", 0.3259, 0.5159, 0.8793], ["H", "2i", 0.3513, 0.632, 0.1494], ["H", "2i", 0.385, 0.847, 0.3707], ["H", "2i", 0.389, 0.818, 0.6664], ["H", "2i", 0.4133, 0.777, 0.8699], ["H", "2i", 0.416, 0.089, 0.776], ["H", "2i", 0.416, 0.946, 0.1895], ["O", "2i", 0.2247, 0.9205, 0.0356], ["O", "2i", 0.3429, 0.8147, 0.4398], ["O", "2i", 0.4984, 0.9527, 0.2546], ["N", "2i", 0.3573, 0.7253, 0.6675], ["Cl", "2i", 0.2287, 0.2042, 0.9168]]}}, "measured": ["Measured at 100 K: a = 6.799 Å, b = 9.222 Å, c = 10.212 Å, α = 103.82°, β = 95.63° and γ = 105.52° (Thanigaimani et al., Acta Crystallographica E, 2013; COD 2237174). The relaxed volume is 3.6% smaller. In the measured cell, the relaxed fractional coordinates put every atom but H within 0.06 Å of its measured place, and every H within 0.24 Å. A measured place of H is often rough, above all where it was found with X-rays, which hardly see H and put it too near the atom that it is bonded to."], "notes_on_the_results": {"notes": ["DFT reaches this structure both by itself and after a learned potential has taken the relaxation's first steps. No distortion of lower symmetry was looked for, except any that an order of spins or orbitals brings, so the crystal may be unstable against one.", "The strongest bonds, judged by their lengths, form separate C₁₁H₁₂ON and H₂O groups and single Cl atoms, and the shortest contact between those is H–O at 1.63 Å. That joins two of one kind of part, and not parts of different kinds. Between atoms other than H it is O–O at 2.62 Å.", "No moments survive from a start with parallel spins.", "The band gap is indirect, from the zone-boundary point k = (0, 0.5, −0.5) to a point near k = (0.41, −0.37, 0.2). The least direct gap lies at the zone-boundary point k = (0, 0.5, −0.5). Here k is in the reciprocal axes of the conventional cell."]}, "run_times": {"relaxation_and_ground_state": ["The learned potential PET-MAD, first guess at the structure, which DFT may not use (64 atoms): 81 s on 4 vCPUs (AMD EPYC).", "r²SCAN+rVV10 single point, 2 runs (64 atoms, 16 k-points, spin-polarised): 13 to 15 s each on 16 vCPUs (AMD EPYC).", "r²SCAN+rVV10 relaxation, 3 runs (64 atoms): from 21 s (80 k-points, 2 steps) to 40 s (16 k-points, 16 steps) on 16 vCPUs (AMD EPYC), summing to 83 s.", "r²SCAN+rVV10 single point with band energies, 2 runs (64 atoms, 16 k-points): 10 s (bands at 30 k-points) and 23 s (bands at 85 k-points) on 16 vCPUs (AMD EPYC).", "Together these used 44 vCPU-minutes."]}}